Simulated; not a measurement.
{"material": "amorphous Sn₆₀Ga₂₁Al₁₉ oxide", "nominal_atomic_percent": {"Al": 6.79, "Ga": 7.5, "O": 64.29, "Sn": 21.43}, "how_its_cells_were_made": "The learned potential PET-MAD-S 1.6 cooled 6 melts of about 98 atoms (starting temperature 3100 to 3700 K) at 69 to 82 K/ps, with its pressure corrected to DFT's, to 45% of their starting temperature, and then to 300 K in a few ps. VASP, in r²SCAN+rVV10 without spin, then relaxed each glass's atoms and volume at 0 K. Springs kept the hot anions from pairing. So fast a quench leaves more disorder than a real glass has, and the composition may really crystallise or unmix.", "cell": "Number 4 of 6. One cell's values scatter about the glass's.", "atoms_in_the_cell": {"Al": 7, "Ga": 7, "O": 63, "Sn": 21}, "structure": {"method": "A learned potential's quench, last relaxed in r²SCAN+rVV10 by our DFT code.", "cubic_cell_side_angstrom": 10.589, "positions_angstrom": {"Al": [[8.3, 8.67, 5.23], [6.71, 6.83, 4.25], [7.75, 6.05, 1.43], [3.27, 2.42, 7.79], [2.95, 7.85, 9.19], [6.55, 2.0, 3.22], [7.89, 10.58, 7.05]], "Ga": [[4.51, 1.1, 5.77], [2.31, 5.88, 6.76], [10.14, 0.38, 1.7], [4.73, 7.36, 1.07], [2.86, 9.21, 6.39], [0.31, 5.81, 9.1], [8.43, 3.72, 5.03]], "O": [[6.74, 8.61, 4.32], [10.05, 8.62, 4.66], [3.88, 8.65, 7.81], [4.45, 10.29, 10.42], [3.76, 5.86, 2.29], [3.96, 9.96, 5.17], [8.08, 8.79, 7.01], [6.07, 8.49, 1.53], [7.03, 1.04, 9.98], [1.03, 1.38, 8.92], [1.41, 6.69, 3.18], [9.34, 0.66, 7.83], [1.69, 1.39, 0.93], [6.64, 6.22, 8.18], [8.08, 7.17, 0.07], [8.79, 3.16, 9.02], [9.25, 6.93, 2.32], [0.67, 4.02, 9.23], [0.44, 6.75, 0.11], [5.19, 6.32, 4.99], [3.45, 3.15, 1.77], [3.46, 0.03, 2.43], [0.87, 4.34, 1.24], [9.31, 3.8, 6.66], [8.3, 6.82, 5.08], [3.65, 2.84, 9.4], [8.48, 4.47, 1.0], [4.04, 5.28, 7.42], [3.07, 4.85, 4.97], [8.52, 10.54, 5.34], [2.99, 5.14, 10.41], [6.73, 5.8, 2.85], [9.68, 8.78, 9.32], [2.89, 1.97, 4.76], [5.77, 0.98, 4.47], [1.77, 6.74, 8.34], [6.19, 0.38, 7.13], [6.37, 2.87, 1.6], [9.26, 6.11, 8.31], [3.52, 0.67, 7.48], [6.4, 0.4, 2.29], [9.51, 4.73, 3.87], [8.69, 9.82, 1.29], [4.63, 2.75, 6.67], [5.78, 5.58, 0.62], [2.85, 7.92, 0.71], [4.53, 7.2, 9.73], [0.62, 9.55, 1.11], [6.98, 4.33, 6.06], [0.92, 3.05, 3.35], [1.9, 3.38, 7.14], [0.53, 0.47, 3.3], [1.07, 9.82, 6.64], [6.36, 3.85, 9.18], [0.72, 5.44, 5.71], [6.64, 9.16, 9.28], [5.46, 3.5, 3.9], [0.2, 1.91, 5.86], [8.23, 2.53, 3.67], [9.41, 1.98, 1.14], [1.98, 9.38, 9.4], [2.52, 7.49, 5.74], [4.19, 8.16, 3.06]], "Sn": [[2.44, 1.72, 2.85], [5.12, 4.35, 2.12], [7.59, 2.81, 10.58], [10.44, 2.61, 7.89], [9.74, 8.17, 0.76], [10.2, 6.61, 4.22], [7.93, 7.7, 8.69], [10.51, 0.05, 5.13], [2.14, 3.25, 10.58], [6.74, 10.08, 0.56], [7.86, 4.61, 7.91], [3.34, 6.76, 4.1], [9.83, 3.58, 2.26], [2.6, 10.02, 0.69], [1.92, 6.09, 1.29], [5.25, 9.79, 3.49], [5.01, 10.19, 8.5], [1.46, 3.47, 5.21], [0.33, 10.14, 8.54], [4.98, 4.42, 5.69], [4.92, 5.29, 9.28]]}}, "density": {"method": "The volume that VASP's r²SCAN+rVV10 gave after the learned potential's quench.", "known_error": "It was 4% from the measured density (root mean square) in 45 oxide glasses and dense films.", "g_per_cm3": 5.84}, "thermal_conductivity": {"method": "Calculated by the harmonic theory of Allen and Feldman, in r²SCAN+rVV10 without spin, by our plane-wave PAW DFT code. That relaxed the cell's atoms again at its volume, to 0.003 eV/Å, and found its force constants by perturbation theory, at 500 eV and Γ. They were interpolated to 4×4×4 wavevectors, with the long-ranged forces of the Born charges. A mode's diffusivity sums its couplings to the others by the heat flux, and we gave that sum's delta function a Gaussian's standard deviation of 1.2 meV, which is four spacings of the lower half of the modes. The modes have Bose–Einstein statistics, and the structure is frozen at every temperature. Anharmonicity, the long free paths of sound waves, any electrons' heat and a film's interfaces are left out.", "known_error": "It usually reads low, and it failed its check on films. For about 55 bulk oxide glasses at room temperature, it gave a median 0.8 of the measured value, and 0.65 to 1.1 for eight in ten. About a quarter of those were measured as diffusivities, which we multiplied by our own heat capacities. For 19 oxide and nitride films the median was 0.8 too, but that range was 0.5 to 1.6, and it predicted the changes between one laboratory's films no better than assuming none. In–Zn and In–Ga–Zn oxides read 0.45 to 0.75, and no oxide of Hf or Zr could be checked. Other temperatures are nearly unchecked, and the cold values can be much lower still, as Si₃N₄'s was at 100 K.", "at_300_k_w_per_m_k": 0.868, "along_x_y_and_z_at_300_k_w_per_m_k": [0.803, 0.911, 0.89], "by_temperature_w_per_m_k": {"100 K": 0.444, "150 K": 0.609, "200 K": 0.725, "250 K": 0.808, "300 K": 0.868, "400 K": 0.944, "500 K": 0.986, "600 K": 1.01}}, "dielectric_response": {"method": "Perturbation theory in r²SCAN+rVV10 by our DFT code, on a shifted 2×2×2 mesh, with the ions' part from the harmonic modes at Γ. One soft mode can dominate that part in a cell.", "known_error": "These weren't themselves checked against measurements. In 356 oxide cells both constants were a median 2% above those of a method in VASP, whose static constant erred by about 25% against measured oxides. That one was 1.6 to 1.8 times too high for five of nine films with much La or Zr, and only 0.4 to 0.6 of the four highest measured constants, those of Nb₂O₅, SrTa₂O₆, LaLuO₃ and a bismuth borate.", "electronic_dielectric_constant": 3.85, "static_dielectric_constant": 14.9, "mean_born_charges_e": {"Al": 2.91, "Ga": 3.05, "O": -2.03, "Sn": 4.1}}, "run_times": ["r²SCAN+rVV10 relaxation, perturbation theory with a field and Allen–Feldman sums in our DFT code (98 atoms): 477 s on 16 vCPUs (AMD EPYC)."]}